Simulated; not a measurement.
{"formula": "NaNiZr2F11", "space_group": "C2/m", "property": "lattice thermal conductivity", "of": {"temperature_K": 300}, "method": {"name": "harmonic phonons by finite displacements in r²SCAN+U", "program": "Our DFT code for the forces and phonopy 4.13 for the interpolation, with our own scripts for the force constants and sums", "known_error": "In our tests of r²SCAN, 11 of 136 crystals with a measured structure had an imaginary mode, and in 7 crystals whose lowest mode was at 20i to 73i cm⁻¹, VASP's lay within 9 cm⁻¹ of it."}, "notes": ["Its magnetic state has less symmetry than its space group, as has any distortion that comes with it, which can split modes, and where it makes two kinds of one named point, the softer is listed.", "Wavevectors q are in the reciprocal axes of the conventional cell.", "The remaining notes are on the crystal's structure and ground state.", "In our tests on five chlorides and bromides, the gap in r²SCAN with a U was up to 1.5 eV too narrow. We have tested no fluoride, whose gap may be several eV too narrow.", "r²SCAN+U can choose the wrong magnetic order, or give one to a crystal that really has none."], "structure": {"cell": {"a": 9.087, "b": 6.686, "c": 7.756, "beta": 116.34}, "sites": [["Na", "2a", 0, 0, 0], ["Ni", "2c", 0, 0, 0.5], ["Zr", "4i", 0.4926, 0, 0.7631], ["F", "2d", 0, 0.5, 0.5], ["F", "4g", 0, 0.3271, 0], ["F", "4i", 0.2443, 0, 0.6497], ["F", "4i", 0.2677, 0, 0.1076], ["F", "8j", 0.0174, 0.203, 0.3145]], "relaxed_in": "r²SCAN+U (U = 2.4 eV on Ni)", "starting_structure": "a measured one from the Crystallography Open Database"}, "values": {"conductivity_W_per_m_K": null}, "ground_state": {"method": "r²SCAN+U", "program": "our DFT code", "energy_above_hull_meV_per_atom": 8, "magnetic_order": "antiferromagnetic"}, "notes_on_the_results": {"notes": ["No conductivity was calculated, since the Boltzmann equation needs every phonon to be real.", "There are imaginary modes at 8 of the 8 wavevectors that were calculated. The lowest calculated mode is 71i cm⁻¹ at q = (1/2, 1/2, 1/2). It has 94% of its kinetic energy on Na, and moves the atoms mostly along c. Na moves furthest. So the crystal would distort at 0 K, unless zero-point motion prevents it. Heat can make such a structure stable, which harmonic phonons can't show."]}, "run_times": {"this_property": ["Our DFT code, r²SCAN+U single point, 226 runs (spin-polarised): from 20 s (30 atoms, 32 k-points) to 1.7 min (60 atoms, 16 k-points) on 16 vCPUs, summing to 3.0 h.", "Our DFT code, PBEsol+U single point, 2 runs (30 atoms, spin-polarised): 11 s (24 k-points) and 20 s (105 k-points) on 16 vCPUs (AMD EPYC).", "Our DFT code, PBEsol+U relaxation (30 atoms, 24 k-points, spin-polarised, 6 steps): 14 s on 16 vCPUs (AMD EPYC).", "Our DFT code, PBEsol+U single point with band energies, 2 runs (30 atoms, 105 k-points, spin-polarised): 51 s (bands at 108 k-points) and 63 s (bands at 89 k-points) on 16 vCPUs (AMD EPYC).", "Our DFT code, PBEsol+U DFPT permittivity and Born charges with their ground state (30 atoms, 24 k-points, further k-points of its own for the field's response, spin-polarised): 72 s on 16 vCPUs (AMD EPYC).", "phonopy, phonon spectrum and thermal properties from given force constants (15 atoms): 7 s on 4 vCPUs (AMD EPYC).", "phonopy, phonon density of states from given force constants (15 atoms): 3 s on 4 vCPUs (AMD EPYC).", "Together these used 49 vCPU-hours."]}}